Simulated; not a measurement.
{"material": "Pt₃Pb on ZnO(10-10)", "family": "contacts to zinc oxide and gallium oxide", "design": {"semiconductor": "ZnO", "face": "(10-10)", "contact": "Pt3Pb"}, "name": "Pt₃Pb on ZnO(10-10)", "semiconductor": "ZnO", "semiconductor_face": "(10-10)", "contact": "Pt3Pb", "contact_structure": "relaxed from COD 1523554", "contact_space_group": "Pm-3m", "spin": "none, so any magnetic order is left out", "terminating_element": null, "segregated_element": null, "method": "Periodic cells of alternating semiconductor and contact, each with two interfaces and its own orientation of the contact, which takes the strain. The learned potential PET-MAD chose each cell's endings and arrangement. Our DFT code then relaxed all but the semiconductor's middle in r²SCAN (PAW, 480 eV). A barrier joins r²SCAN's Fermi level to the bulk's HSE06 band edges through the electrostatic potential in that middle, with spin–orbit coupling in the valence edge. It and the interface energy are means of the cell's two interfaces. The interface energy is against the bulk semiconductor and the strained contact, whose strain energy is the learned potential's, at the chemical potentials given, which are in the middle of any range that is left free, and against the pure element for any added atoms. That with no reservoir has each cell at the potentials that favour it least, of those that the two crystals allow. A relaxation has settled once its forces are under 0.12 eV/Å and the next step promises under 0.03 eV, or once they are under 0.35 eV/Å and two steps have gained under 0.03 eV.", "check_against_measurements": {"summary": "This method failed its comparison with measurements on such contacts. Against published electron barriers of 28 contacts on ZnO and β-Ga₂O₃, it was 0.57 eV off (root mean square), and 0.28 eV too low on average. The difference between two contacts was 0.75 eV off, which is worse than the 0.25 eV of predicting none, as it makes barriers vary with the metal far more than measured ones do. Compounds and interface energies are unchecked. That comparison came before the search was made to favour stoichiometric faces, and a rerun of most of its cases was still worse than predicting none. The calculated gaps of ZnO and β-Ga₂O₃ are only 2.50 and 4.19 eV, against a measured 3.35 (as quoted in Allen's thesis, University of Canterbury, 2008) and 4.88 (as quoted by Mock et al., Physical Review B 96, 245205, 2017), so hole barriers are probably too low. So these values are this method's, and aren't known to be a real contact's.", "properties": {}}, "notes": ["with one cell, the barrier is that of the arrangement found, and another search could give a different one", "every interface is clean and at 0 K; the search lets the outer 3 to 4 Å of each crystal mix, which for a reactive metal can take up most or all of the contact, as that may be only 11 Å thick", "the search is short and can miss the lowest arrangement, and the barriers have no image lowering or band bending", "the k-mesh is shifted to leave out the zone's centre, so states at a band's very edge aren't sampled; a negative barrier means that the Fermi level lies in the band, and its size is rough", "VASP supplied the band edges' small steps from the k-mesh to the true extrema, and the spin–orbit shift", "in choosing the cells, any more or less O than a stoichiometric face has was priced at whichever end of the semiconductor's range of chemical potentials favours it least"], "caution": "Some of these results are doubtful; see the notes after them.", "electron_barrier_eV": 0.19, "hole_barrier_eV": 2.31, "hse06_band_gap_eV": 2.5, "interface_energy_J_per_m2": 0.87, "interface_energy_with_no_reservoir_J_per_m2": 1.01, "values_are": "means over the cells", "cells_without_a_result": 0, "barrier_standard_error_eV": 0.27, "barrier_standard_error_is": "from the 0.27 eV by which such a contact's cells usually scatter", "chemical_potentials_against_the_elements_eV": {"Zn": -1.64, "O": -1.64, "Pt": -0.08, "Pb": -0.24}, "cells": [{"contact_face": "(100)", "contact_strains_percent": [7.0, -5.6], "area_angstrom2": 67.7, "formula": "O64Pb17Pt36Zn64", "electron_barrier_eV": 0.19, "hole_barrier_eV": 2.31, "interface_energy_J_per_m2": 0.87, "k_mesh": [4, 2, 1], "largest_force_eV_per_angstrom": 0.076, "relaxation_settled": true, "thickest_mixed_layer_angstrom": 0.0, "contact_atoms": 53, "contact_atoms_over_3.6_angstrom_from_the_semiconductors": 40, "structure_from_the_learned_potential": {"lattice_angstrom": [[3.239, 5.226, 0.0], [-9.716, 5.226, 0.0], [0.09, 3.059, 37.848]], "species": ["Pt", "Pt", "Pt", "Pt", "Pt", "Pt", "Pt", "Pt", "Pt", "Pt", "Pb", "Pb", "Pb", "Pb", "Zn", "Zn", "O", "O", "O", "O", "Zn", "Zn", "O", "Zn", "Zn", "O", "O", "O", "Zn", "Zn", "Zn", "O", "O", "Zn", "O", "Zn", "O", "Zn", "O", "O", "O", "O", "Zn", "Zn", "Zn", "Zn", "Zn", "O", "Zn", "O", "Zn", "O", "Zn", "O", "Zn", "O", "Zn", "O", "Zn", "O", "Zn", "O", "Zn", "O", "Zn", "O", "Zn", "O", "Zn", "O", "Zn", "O", "Zn", "O", "Zn", "O", "Zn", "O", "Zn", "O", "Zn", "O", "Zn", "O", "Zn", "O", "Zn", "O", "Zn", "O", "Zn", "O", "Zn", "O", "Zn", "O", "Zn", "O", "Zn", "O", "Zn", "O", "Zn", "O", "Zn", "O", "Zn", "O", "Zn", "O", "Zn", "Zn", "Zn", "Zn", "O", "O", "O", "O", "O", "Zn", "O", "Zn", "Zn", "O", "Zn", "O", "Zn", "Zn", "O", "O", "O", "Zn", "Zn", "O", "Zn", "O", "Zn", "O", "O", "O", "Zn", "Zn", "Pb", "Pb", "Pb", "Pt", "Pb", "Pb", "Pt", "Pt", "Pt", "Pt", "Pt", "Pt", "Pt", "Pt", "Pt", "Pt", "Pt", "Pt", "Pt", "Pb", "Pb", "Pb", "Pb", "Pt", "Pt", "Pt", "Pt", "Pt", "Pt", "Pt", "Pt", "Pt", "Pt", "Pt", "Pt", "Pb", "Pb", "Pb", "Pb"], "cartesian_positions_angstrom": [[-0.175, 5.468, -14.732], [-1.836, 2.872, -14.695], [0.625, 1.624, -14.722], [-5.076, 8.048, -14.631], [-6.65, 5.567, -14.592], [-2.555, 6.991, -14.594], [-4.297, 4.121, -14.534], [2.15, 3.948, -14.62], [-2.162, 4.936, -12.922], [-1.401, 0.799, -12.934], [-8.61, 4.765, -12.727], [-4.692, 6.216, -12.622], [0.219, 3.346, -12.427], [-3.844, 2.27, -12.39], [1.649, 5.296, -10.406], [-1.658, 5.104, -10.324], [-4.823, 3.19, -10.253], [1.577, 3.295, -10.27], [-4.856, 8.441, -10.252], [-1.611, 3.183, -10.172], [-4.84, 5.072, -9.999], [-8.108, 5.065, -9.865], [-0.024, 5.814, -9.418], [-6.526, 7.858, -9.43], [-3.234, 7.794, -9.396], [-3.211, 5.828, -9.317], [-6.464, 5.864, -9.309], [-0.025, 0.643, -9.305], [-3.204, 2.558, -9.279], [0.021, 2.635, -9.283], [-0.002, 5.218, -7.517], [-3.232, 8.469, -7.502], [-6.483, 8.45, -7.502], [-3.206, 5.21, -7.421], [-3.245, 3.238, -7.433], [3.19, 5.199, -7.422], [0.006, 3.245, -7.415], [-6.466, 5.216, -7.384], [-8.115, 5.842, -6.541], [-1.596, 5.86, -6.54], [1.589, 5.86, -6.538], [-4.838, 5.863, -6.532], [-4.857, 7.849, -6.564], [-1.635, 7.837, -6.53], [-8.083, 7.83, -6.529], [-1.618, 2.614, -6.514], [-1.614, 5.233, -4.663], [-1.62, 3.255, -4.656], [1.613, 5.228, -4.662], [1.624, 3.248, -4.668], [-4.855, 5.231, -4.653], [-4.862, 3.253, -4.669], [-8.1, 5.223, -4.654], [-4.857, 8.468, -4.688], [-3.239, 2.62, -3.74], [0.0, 5.866, -3.74], [0.0, 2.62, -3.74], [0.0, 0.64, -3.74], [-3.239, 7.846, -3.74], [-3.239, 5.866, -3.74], [-6.478, 7.846, -3.74], [-6.478, 5.866, -3.74], [0.0, 5.233, -1.87], [0.0, 3.253, -1.87], [0.0, 0.008, -1.87], [-6.478, 8.479, -1.87], [-3.239, 5.233, -1.87], [-3.239, 3.253, -1.87], [-6.478, 5.233, -1.87], [-3.239, 8.479, -1.87], [-1.619, 2.62, -0.935], [1.619, 5.866, -0.935], [1.619, 2.62, -0.935], [-8.097, 5.866, -0.935], [-4.858, 2.62, -0.935], [-1.619, 5.866, -0.935], [-4.858, 7.846, -0.935], [-4.858, 5.866, -0.935], [1.619, 5.233, 0.935], [1.619, 3.253, 0.935], [-8.097, 5.233, 0.935], [-4.858, 8.479, 0.935], [-1.619, 5.233, 0.935], [-1.619, 3.253, 0.935], [-4.858, 5.233, 0.935], [-4.858, 3.253, 0.935], [0.0, 2.62, 1.87], [0.0, 0.64, 1.87], [-6.478, 7.846, 1.87], [-6.478, 5.866, 1.87], [-3.239, 2.62, 1.87], [0.0, 5.866, 1.87], [-3.239, 7.846, 1.87], [-3.239, 5.866, 1.87], [0.0, 0.008, 3.74], [-6.478, 8.479, 3.74], [-6.478, 5.233, 3.74], [-3.239, 8.479, 3.74], [0.0, 5.233, 3.74], [0.0, 3.253, 3.74], [-3.239, 5.233, 3.74], [-3.239, 3.253, 3.74], [1.625, 2.626, 4.666], [-8.102, 5.873, 4.661], [-4.858, 7.849, 4.664], [-4.856, 5.872, 4.653], [-1.62, 2.614, 4.657], [1.617, 5.858, 4.687], [-4.861, 2.611, 4.649], [-1.616, 5.856, 4.675], [-4.856, 5.227, 6.507], [-8.12, 5.232, 6.517], [-1.606, 5.21, 6.532], [1.604, 5.236, 6.556], [-4.868, 3.246, 6.519], [-4.85, 8.479, 6.544], [1.643, 3.252, 6.556], [-1.626, 3.224, 6.55], [-6.487, 5.875, 7.394], [0.018, 2.603, 7.412], [-3.231, 5.843, 7.432], [-3.278, 2.593, 7.433], [-3.232, 7.818, 7.453], [-0.009, 0.628, 7.49], [-6.445, 7.844, 7.478], [-0.013, 5.839, 7.516], [-6.483, 5.199, 9.229], [-3.242, 5.226, 9.3], [-3.193, 8.46, 9.32], [-3.267, 3.237, 9.329], [0.012, 3.247, 9.337], [-6.489, 10.42, 9.371], [-0.044, 5.235, 9.422], [-6.43, 8.441, 9.404], [-1.634, 2.452, 9.908], [-4.88, 5.886, 10.105], [-8.081, 7.715, 10.109], [-8.072, 5.813, 10.214], [1.612, 5.83, 10.288], [-1.672, 5.831, 10.327], [-4.732, 7.808, 10.327], [-1.632, 7.845, 10.398], [-5.97, 5.687, 12.313], [-5.884, 9.619, 12.47], [-2.605, 5.256, 12.536], [-4.608, 3.356, 12.79], [0.65, 6.544, 12.916], [0.85, 2.729, 12.988], [-3.936, 7.752, 13.0], [-0.69, 4.612, 14.524], [-6.118, 7.349, 14.618], [2.162, 4.519, 14.702], [-2.059, 6.98, 14.837], [-8.273, 5.74, 14.788], [-3.138, 3.462, 15.073], [-0.864, 1.959, 15.09], [-5.76, 4.568, 15.106], [-2.084, 8.066, 17.312], [-1.333, 3.864, 17.169], [2.802, 5.372, 17.265], [-6.253, 6.386, 17.217], [-3.62, 5.569, 16.754], [0.175, 6.377, 16.832], [1.266, 2.777, 16.822], [-4.742, 8.899, 16.67], [-4.147, 7.257, 19.092], [-3.29, 3.402, 19.077], [0.7, 4.561, 19.078], [-8.192, 5.888, 19.15], [-1.74, 5.901, 19.068], [-0.867, 2.043, 19.165], [-6.569, 8.514, 19.09], [-5.751, 4.656, 19.23], [-2.1, 7.889, 21.138], [-1.317, 3.975, 21.144], [2.722, 5.233, 21.091], [-6.172, 6.636, 21.174], [-3.733, 5.309, 21.146], [0.301, 6.598, 21.036], [1.095, 2.638, 21.188], [-4.522, 9.159, 21.194]]}, "structure_relaxed_in_r2scan": {"lattice_angstrom": [[3.239, 5.226, 0.0], [-9.716, 5.226, 0.0], [0.049, 3.032, 37.821]], "species": ["Pt", "Pt", "Pt", "Pt", "Pt", "Pt", "Pt", "Pt", "Pt", "Pt", "Pb", "Pb", "Pb", "Pb", "Zn", "Zn", "O", "O", "O", "O", "Zn", "Zn", "O", "Zn", "Zn", "O", "O", "O", "Zn", "Zn", "Zn", "O", "O", "Zn", "O", "Zn", "O", "Zn", "O", "O", "O", "O", "Zn", "Zn", "Zn", "Zn", "Zn", "O", "Zn", "O", "Zn", "O", "Zn", "O", "Zn", "O", "Zn", "O", "Zn", "O", "Zn", "O", "Zn", "O", "Zn", "O", "Zn", "O", "Zn", "O", "Zn", "O", "Zn", "O", "Zn", "O", "Zn", "O", "Zn", "O", "Zn", "O", "Zn", "O", "Zn", "O", "Zn", "O", "Zn", "O", "Zn", "O", "Zn", "O", "Zn", "O", "Zn", "O", "Zn", "O", "Zn", "O", "Zn", "O", "Zn", "O", "Zn", "O", "Zn", "O", "Zn", "Zn", "Zn", "Zn", "O", "O", "O", "O", "O", "Zn", "O", "Zn", "Zn", "O", "Zn", "O", "Zn", "Zn", "O", "O", "O", "Zn", "Zn", "O", "Zn", "O", "Zn", "O", "O", "O", "Zn", "Zn", "Pb", "Pb", "Pb", "Pt", "Pb", "Pb", "Pt", "Pt", "Pt", "Pt", "Pt", "Pt", "Pt", "Pt", "Pt", "Pt", "Pt", "Pt", "Pt", "Pb", "Pb", "Pb", "Pb", "Pt", "Pt", "Pt", "Pt", "Pt", "Pt", "Pt", "Pt", "Pt", "Pt", "Pt", "Pt", "Pb", "Pb", "Pb", "Pb"], "cartesian_positions_angstrom": [[-0.199, 5.44, -14.742], [-1.832, 2.924, -14.668], [0.644, 1.702, -14.702], [-5.093, 8.047, -14.637], [-6.634, 5.601, -14.571], [-2.597, 6.903, -14.696], [-4.334, 4.078, -14.491], [2.179, 4.056, -14.704], [-2.154, 4.981, -12.832], [-1.422, 0.828, -12.844], [-8.636, 4.809, -12.793], [-4.657, 6.23, -12.66], [0.274, 3.431, -12.466], [-3.869, 2.22, -12.429], [1.647, 5.318, -10.387], [-1.639, 5.144, -10.269], [-4.818, 3.202, -10.285], [1.553, 3.295, -10.309], [-4.859, 8.45, -10.27], [-1.612, 3.23, -10.165], [-4.824, 5.09, -10.04], [-8.118, 5.077, -9.894], [-0.013, 5.834, -9.369], [-6.536, 7.866, -9.46], [-3.232, 7.81, -9.416], [-3.219, 5.848, -9.296], [-6.461, 5.863, -9.338], [-0.021, 0.643, -9.282], [-3.2, 2.58, -9.294], [0.009, 2.636, -9.296], [-0.002, 5.215, -7.494], [-3.232, 8.479, -7.513], [-6.49, 8.445, -7.52], [-3.212, 5.214, -7.418], [-3.249, 3.244, -7.434], [3.192, 5.194, -7.416], [0.006, 3.244, -7.417], [-6.463, 5.225, -7.411], [-8.107, 5.839, -6.542], [-1.602, 5.864, -6.528], [1.594, 5.86, -6.525], [-4.847, 5.871, -6.534], [-4.859, 7.856, -6.578], [-1.638, 7.839, -6.536], [-8.085, 7.826, -6.536], [-1.621, 2.613, -6.52], [-1.615, 5.23, -4.661], [-1.621, 3.254, -4.658], [1.614, 5.224, -4.659], [1.624, 3.245, -4.671], [-4.856, 5.234, -4.66], [-4.863, 3.255, -4.67], [-8.098, 5.222, -4.658], [-4.858, 8.468, -4.693], [-3.239, 2.62, -3.74], [0.0, 5.866, -3.74], [0.0, 2.62, -3.74], [0.0, 0.64, -3.74], [-3.239, 7.846, -3.74], [-3.239, 5.866, -3.74], [-6.478, 7.846, -3.74], [-6.478, 5.866, -3.74], [0.0, 5.233, -1.87], [0.0, 3.253, -1.87], [0.0, 0.008, -1.87], [-6.478, 8.479, -1.87], [-3.239, 5.233, -1.87], [-3.239, 3.253, -1.87], [-6.478, 5.233, -1.87], [-3.239, 8.479, -1.87], [-1.619, 2.62, -0.935], [1.619, 5.866, -0.935], [1.619, 2.62, -0.935], [-8.097, 5.866, -0.935], [-4.858, 2.62, -0.935], [-1.619, 5.866, -0.935], [-4.858, 7.846, -0.935], [-4.858, 5.866, -0.935], [1.619, 5.233, 0.935], [1.619, 3.253, 0.935], [-8.097, 5.233, 0.935], [-4.858, 8.479, 0.935], [-1.619, 5.233, 0.935], [-1.619, 3.253, 0.935], [-4.858, 5.233, 0.935], [-4.858, 3.253, 0.935], [0.0, 2.62, 1.87], [0.0, 0.64, 1.87], [-6.478, 7.846, 1.87], [-6.478, 5.866, 1.87], [-3.239, 2.62, 1.87], [0.0, 5.866, 1.87], [-3.239, 7.846, 1.87], [-3.239, 5.866, 1.87], [0.0, 0.008, 3.74], [-6.478, 8.479, 3.74], [-6.478, 5.233, 3.74], [-3.239, 8.479, 3.74], [0.0, 5.233, 3.74], [0.0, 3.253, 3.74], [-3.239, 5.233, 3.74], [-3.239, 3.253, 3.74], [1.626, 2.624, 4.674], [-8.103, 5.871, 4.662], [-4.859, 7.85, 4.675], [-4.857, 5.874, 4.649], [-1.62, 2.61, 4.659], [1.617, 5.857, 4.682], [-4.861, 2.607, 4.65], [-1.616, 5.855, 4.671], [-4.859, 5.224, 6.505], [-8.117, 5.229, 6.524], [-1.613, 5.206, 6.532], [1.608, 5.23, 6.555], [-4.872, 3.246, 6.513], [-4.854, 8.476, 6.552], [1.647, 3.246, 6.561], [-1.625, 3.222, 6.545], [-6.483, 5.877, 7.39], [0.018, 2.597, 7.418], [-3.237, 5.841, 7.428], [-3.281, 2.59, 7.428], [-3.231, 7.812, 7.462], [-0.01, 0.624, 7.486], [-6.444, 7.842, 7.51], [-0.014, 5.839, 7.495], [-6.482, 5.199, 9.23], [-3.259, 5.223, 9.302], [-3.174, 8.46, 9.318], [-3.268, 3.234, 9.31], [0.004, 3.245, 9.329], [-6.488, 10.425, 9.376], [-0.044, 5.234, 9.404], [-6.426, 8.443, 9.432], [-1.64, 2.458, 9.923], [-4.889, 5.909, 10.105], [-8.095, 7.728, 10.133], [-8.067, 5.828, 10.18], [1.602, 5.828, 10.271], [-1.673, 5.842, 10.283], [-4.709, 7.834, 10.345], [-1.613, 7.848, 10.402], [-5.887, 5.713, 12.325], [-5.785, 9.71, 12.524], [-2.496, 5.272, 12.523], [-4.55, 3.374, 12.81], [0.757, 6.537, 12.922], [0.881, 2.807, 13.011], [-3.868, 7.754, 12.936], [-0.66, 4.682, 14.569], [-5.994, 7.329, 14.613], [2.256, 4.545, 14.722], [-2.052, 7.062, 14.891], [-8.202, 5.799, 14.881], [-3.08, 3.469, 15.046], [-0.807, 1.995, 15.123], [-5.708, 4.566, 15.146], [-2.258, 8.026, 17.422], [-1.318, 3.817, 17.162], [2.784, 5.439, 17.289], [-6.24, 6.382, 17.228], [-3.611, 5.551, 16.755], [0.126, 6.442, 16.876], [1.331, 2.824, 16.823], [-4.787, 8.918, 16.696], [-4.217, 7.168, 19.182], [-3.335, 3.413, 19.016], [0.665, 4.528, 19.067], [-8.199, 5.93, 19.151], [-1.786, 5.833, 19.055], [-0.89, 2.059, 19.209], [-6.587, 8.519, 19.088], [-5.754, 4.696, 19.278], [-2.126, 7.824, 21.089], [-1.353, 4.008, 21.197], [2.7, 5.212, 21.087], [-6.224, 6.669, 21.218], [-3.766, 5.274, 21.159], [0.281, 6.593, 20.956], [1.064, 2.663, 21.179], [-4.541, 9.149, 21.134]]}}], "notes_on_the_results": {"notes": ["at electron barriers under 0.37 eV the Fermi level is inside r²SCAN's own conduction band, whose electrons may hold the barrier up", "the search could add or remove atoms at the chemical potentials given, as if from a reservoir, and the interface energy includes what that gained; had the two crystals been their only source, with pure elements left over, the same cells would give 1.01 J/m², or less if those elements reacted in turn"]}, "run_times": ["structure search with the learned potential PET-MAD (181 atoms): 750 s on 16 vCPUs (AMD EPYC).", "r²SCAN relaxation in our DFT code (181 atoms): 738 s on 16 vCPUs (Intel Xeon).", "r²SCAN single point in our DFT code (181 atoms): 1,016 s on 16 vCPUs (Intel Xeon)."]}